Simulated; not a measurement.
{"material": "amorphous Hf₄₉Al₄₀Zn₁₁ oxide", "nominal_atomic_percent": {"Al": 14.87, "Hf": 18.22, "O": 62.83, "Zn": 4.09}, "how_its_cells_were_made": "The learned potential PET-MAD-S 1.6 cooled 6 melts of about 99 atoms (starting temperature 4100 to 4400 K) at 90 to 96 K/ps, with its pressure corrected to DFT's, to 45% of their starting temperature, and then to 300 K in a few ps. VASP, in r²SCAN+rVV10 without spin, then relaxed each glass's atoms and volume at 0 K. Springs kept the hot anions from pairing. So fast a quench leaves more disorder than a real glass has, and the composition may really crystallise or unmix.", "cell": "Number 2 of 6. One cell's values scatter about the glass's.", "atoms_in_the_cell": {"Al": 16, "Hf": 18, "O": 64, "Zn": 4}, "structure": {"method": "A learned potential's quench, last relaxed in r²SCAN+rVV10 by our DFT code.", "cubic_cell_side_angstrom": 10.583, "positions_angstrom": {"Al": [[0.22, 1.79, 3.49], [0.2, 3.56, 0.39], [4.39, 0.36, 5.2], [5.88, 9.96, 9.36], [8.0, 0.28, 1.22], [2.96, 0.51, 2.52], [1.99, 2.69, 5.92], [5.55, 9.42, 2.88], [1.27, 2.52, 8.72], [5.77, 7.15, 0.74], [2.32, 5.34, 6.8], [9.92, 6.79, 6.23], [5.5, 4.22, 1.77], [0.37, 0.37, 5.97], [4.68, 7.86, 5.58], [2.75, 0.8, 10.4]], "Hf": [[3.22, 10.37, 7.8], [9.23, 6.52, 1.39], [9.55, 3.16, 6.97], [0.9, 8.35, 8.36], [8.21, 8.22, 9.43], [4.89, 3.72, 4.84], [2.68, 3.27, 1.69], [8.01, 3.28, 9.8], [4.61, 6.96, 8.45], [9.79, 9.0, 3.53], [7.08, 6.48, 3.74], [7.86, 9.14, 6.25], [7.22, 1.25, 4.22], [0.45, 9.1, 0.63], [4.53, 3.59, 8.92], [6.61, 1.68, 7.36], [8.44, 3.44, 2.23], [7.22, 5.63, 6.98]], "O": [[0.46, 1.45, 7.53], [7.84, 3.93, 7.86], [1.42, 2.2, 10.57], [6.15, 5.25, 5.14], [5.05, 8.55, 1.51], [1.73, 10.31, 9.27], [7.93, 6.59, 8.42], [5.14, 1.8, 4.48], [8.26, 7.79, 2.79], [6.62, 3.27, 3.18], [1.35, 3.73, 7.27], [4.25, 6.64, 10.49], [4.24, 3.91, 0.37], [1.35, 9.6, 6.74], [1.02, 6.6, 7.1], [6.7, 0.16, 2.49], [8.12, 7.13, 5.56], [3.14, 5.3, 8.41], [9.6, 8.12, 7.44], [9.33, 10.51, 6.44], [8.41, 1.74, 8.38], [3.63, 1.52, 1.23], [1.79, 7.82, 10.27], [0.11, 3.06, 2.16], [5.88, 8.15, 9.51], [7.26, 10.01, 10.51], [3.92, 9.41, 5.95], [3.1, 8.29, 8.14], [8.96, 1.8, 3.37], [4.13, 10.23, 9.94], [6.31, 0.12, 5.75], [0.18, 7.77, 2.11], [6.13, 2.47, 9.28], [9.56, 10.09, 1.7], [9.3, 4.56, 0.58], [10.24, 3.35, 9.19], [0.41, 0.02, 4.15], [0.36, 2.33, 5.24], [6.92, 3.99, 0.77], [4.07, 4.02, 2.93], [7.53, 7.07, 0.47], [1.54, 4.71, 0.74], [0.09, 7.74, 4.88], [5.65, 5.21, 8.33], [3.33, 6.72, 5.81], [5.18, 0.33, 7.94], [9.4, 5.06, 6.31], [5.83, 7.48, 6.85], [5.18, 3.05, 6.86], [7.92, 2.35, 5.83], [2.09, 10.11, 1.35], [4.1, 10.25, 3.52], [2.98, 4.11, 5.49], [2.07, 1.87, 3.21], [3.06, 2.0, 8.78], [8.47, 1.91, 0.68], [9.94, 7.34, 10.28], [2.94, 1.18, 6.06], [8.19, 9.86, 4.36], [9.97, 9.54, 9.52], [5.75, 8.14, 4.17], [8.62, 5.29, 3.04], [7.37, 9.69, 8.09], [5.84, 5.97, 2.18]], "Zn": [[2.44, 5.95, 10.29], [3.49, 8.65, 0.32], [1.88, 8.03, 5.6], [9.56, 0.31, 8.37]]}}, "density": {"method": "The volume that VASP's r²SCAN+rVV10 gave after the learned potential's quench.", "known_error": "It was 4% from the measured density (root mean square) in 45 oxide glasses and dense films.", "g_per_cm3": 6.91}, "thermal_conductivity": {"method": "Calculated by the harmonic theory of Allen and Feldman, in r²SCAN+rVV10 without spin, by our plane-wave PAW DFT code. That relaxed the cell's atoms again at its volume, to 0.003 eV/Å, and found its force constants by perturbation theory, at 500 eV and Γ. They were interpolated to 4×4×4 wavevectors, with the long-ranged forces of the Born charges. A mode's diffusivity sums its couplings to the others by the heat flux, and we gave that sum's delta function a Gaussian's standard deviation of 1.3 meV, which is four spacings of the lower half of the modes. The modes have Bose–Einstein statistics, and the structure is frozen at every temperature. Anharmonicity, the long free paths of sound waves, any electrons' heat and a film's interfaces are left out.", "known_error": "It usually reads low, and it failed its check on films. For about 55 bulk oxide glasses at room temperature, it gave a median 0.8 of the measured value, and 0.65 to 1.1 for eight in ten. About a quarter of those were measured as diffusivities, which we multiplied by our own heat capacities. For 19 oxide and nitride films the median was 0.8 too, but that range was 0.5 to 1.6, and it predicted the changes between one laboratory's films no better than assuming none. In–Zn and In–Ga–Zn oxides read 0.45 to 0.75, and no oxide of Hf or Zr could be checked. Other temperatures are nearly unchecked, and the cold values can be much lower still, as Si₃N₄'s was at 100 K.", "at_300_k_w_per_m_k": 0.888, "along_x_y_and_z_at_300_k_w_per_m_k": [0.884, 0.837, 0.943], "by_temperature_w_per_m_k": {"100 K": 0.371, "150 K": 0.553, "200 K": 0.699, "250 K": 0.808, "300 K": 0.888, "400 K": 0.991, "500 K": 1.05, "600 K": 1.08}}, "dielectric_response": {"method": "Perturbation theory in r²SCAN+rVV10 by our DFT code, on a shifted 2×2×2 mesh, with the ions' part from the harmonic modes at Γ. One soft mode can dominate that part in a cell.", "known_error": "These weren't themselves checked against measurements. In 356 oxide cells both constants were a median 2% above those of a method in VASP, whose static constant erred by about 25% against measured oxides. That one was 1.6 to 1.8 times too high for five of nine films with much La or Zr, and only 0.4 to 0.6 of the four highest measured constants, those of Nb₂O₅, SrTa₂O₆, LaLuO₃ and a bismuth borate.", "electronic_dielectric_constant": 3.72, "static_dielectric_constant": 15.8, "mean_born_charges_e": {"Al": 2.94, "Hf": 4.78, "O": -2.21, "Zn": 2.11}}, "run_times": ["r²SCAN+rVV10 relaxation, perturbation theory with a field and Allen–Feldman sums in our DFT code (102 atoms): 625 s on 16 vCPUs (AMD EPYC)."]}